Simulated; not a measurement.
{"formula": "C5H9LiO2", "space_group": "P2_1/c", "property": "refractive index and optical absorption", "method": {"name": "r²SCAN+rVV10 by independent particles, moved to HSE06's gap, without excitons, local fields, phonons or spin–orbit coupling", "program": "dft", "known_error": "In our tests on 54 crystals with direct gaps over 1.2 eV, it missed the refractive index measured below the gap by 3% on average, while Abbe numbers were about a quarter too high, and absorption near the edge was often only half the measured."}, "notes": ["Local fields would lower the index and the absorption most for light polarised perpendicular to its layers. In our tests on four layered semiconductors, that index less the one within the layers was 0.2 to 0.6 too high, so a large birefringence may be half the real one, and a small one many times too small or of the wrong sign.", "The onsets share the error of HSE06's gap. In our tests on 19 crystals other than halides to which it gave over 6 eV, HSE06 missed the measured gap, mostly an edge of absorption, by 0.65 eV on average, and was usually too narrow.", "Coordinates of k are in the reciprocal axes of the conventional cell.", "The remaining notes are on the crystal's structure and ground state.", "The gap in r²SCAN+rVV10 is typically 20 to 30% too narrow, by our tests."], "values": {"refractive_index_at_long_wavelengths": 1.54, "electronic_permittivity": 2.36, "refractive_index_at_589_nm": 1.55, "refractive_index_at_589_nm_by_polarisation": {"at 43° from a": 1.51, "at 37° from c": 1.55, "along b": 1.58}, "birefringence_at_long_wavelengths": 0.069, "birefringence_at_589_nm": 0.073, "abbe_number": 68, "onset_of_direct_absorption_at_1_per_μm_eV": 7.18, "onset_above_band_gap_eV": 0.1, "onset_of_direct_absorption_at_10_per_μm_eV": 7.34, "direct_absorption_at_589_nm_per_μm": 0, "efficiency_of_an_ideal_solar_cell_0.5_μm_thick_by_direct_absorption_percent": 0.0}, "structure": {"cell": {"a": 14.182, "b": 4.891, "c": 8.311, "beta": 96.84}, "sites": [["Li", "4e", 0.0036, 0.0998, 0.1459], ["H", "4e", 0.1488, 0.1551, 0.4063], ["H", "4e", 0.214, 0.196, 0.5954], ["H", "4e", 0.2235, 0.7984, 0.8695], ["H", "4e", 0.2825, 0.7142, 0.566], ["H", "4e", 0.3143, 0.1056, 0.291], ["H", "4e", 0.3687, 0.1414, 0.4902], ["H", "4e", 0.3898, 0.6336, 0.2802], ["H", "4e", 0.4481, 0.6897, 0.4769], ["H", "4e", 0.4754, 0.6034, 0.8143], ["C", "4e", 0.1027, 0.5948, 0.0889], ["C", "4e", 0.182, 0.0401, 0.5118], ["C", "4e", 0.2563, 0.6573, 0.9621], ["C", "4e", 0.3397, -0.0106, 0.4005], ["C", "4e", 0.4178, 0.7077, 0.8657], ["O", "4e", 0.0584, 0.047, 0.6832], ["O", "4e", 0.083, 0.6587, 0.5561]], "relaxed_in": "r²SCAN+rVV10", "starting_structure": "a measured one from the Crystallography Open Database"}, "ground_state": {"method": "r²SCAN+rVV10", "program": "dft", "energy_above_hull_meV_per_atom": 51, "magnetic_order": "none"}, "notes_on_the_results": {"notes": ["Every transition is moved up by 1.38 eV, which makes the least direct gap 7.08 eV, as in HSE06. That is also its band gap.", "The transition across r²SCAN+rVV10's least direct gap, at the zone-boundary point k = (0.5, 0, 0), is weak: its Kane energy 2|p|²/m is 0.07 eV, as a mean over polarisations. The first transition at that point whose mean Kane energy is 1 eV or more lies 1.25 eV higher.", "Some polarisation reaches 1 per μm at 7.09 eV, and at 7.39 eV all of them do, a spread of 0.29 eV. The first polarisation lies nearly perpendicular to the ab plane and the last at 23° from a, 57° apart.", "Up to 14 eV, the mean ε₂, smoothed, has 5 peaks, of which the lowest in energy and the most prominent are 0.35 at 7.4 eV, 1.3 at 8.1 eV, 1.6 at 9.7 eV and 1.9 at 11.0 eV.", "The remaining notes are on the crystal's structure and ground state.", "Its volume ends 9% smaller and its cell's c ends 6% shorter than in the measured structure from which it began. The calculation leaves out thermal and zero-point expansion."]}, "run_times": {"this_property": ["HSE06 single point with band energies (68 atoms, 12 k-points, bands at 6 k-points): 36 s on 16 vCPUs (AMD EPYC).", "r²SCAN+rVV10 single point with independent-particle optics, 2 runs (68 atoms, 30 k-points): 22 s (1 k-point for the optics, 111 empty bands) and 5.3 min (158 empty bands) on 16 vCPUs (AMD EPYC).", "Together these used 1.7 vCPU-hours."]}}